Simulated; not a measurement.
{"material": "amorphous SiO₂/largely crystalline HfO₂ with an oxide layer of 50% Li and 50% Nb", "family": "dipole layers between amorphous silica and largely crystalline hafnia", "design": {"dopant": "Li", "codopant": "Nb", "share": 50}, "added_cations_1e14_per_cm2": {"Li": 3.63, "Nb": 3.63}, "method": "Learned potentials made this structure. NEP89 quenched the two films, and PET-MAD relaxed them, and then, with every mass set to 25 u, melted the middle of the stack at 5000 K, held it at 3200 K for 4.5 ps, cooled it to 1400 K in 9 ps and then to 100 K, and relaxed it. r²SCAN at 500 eV (PAW, Γ point, dipole correction) then relaxed it for up to 12 steps, towards 0.12 eV/Å. Atoms tagged 0 stayed where the potentials put them, and those tagged 2 moved as one body. The undoped stacks' and crystalline oxides' values were calculated beforehand in the DFT code, with the same PAW files. A threshold shift is the vacuum step of a blank, which is the same stack with a layer of HfO₂, less this stack's.", "check_against_measurements": "This method missed its check: for six elements, differences between mean shifts were 0.32 V off, where 0.25 was allowed and predicting no change gives 0.44. That supports a large change's direction, and not its size. The other quantities are unchecked. No measured shift was compared for Li. No measured shift was compared for Nb.", "limits": "There is no silicon channel, gate metal or fixed charge, and the layer was put at the interface by hand. The potentials have no explicit long-range electrostatics. PET-MAD's energies favour large dipoles more than r²SCAN's do, so it probably exaggerates differences between layers. The slab's free faces can set its gap. The melt's height is fixed by an assumed volume for each oxide, which the added thickness mostly repeats.", "note": "This is one small glass. Its step scatters from glass to glass by 0.6 to 1.2 V, depending on the layer, so only the mean of many is a prediction. A state's shares are as the DFT code divides it among the atoms, and another division would give other shares.", "zero_of_the_shifts": "The blank only adds HfO₂ to HfO₂, which should shift nothing, yet its vacuum step lies 0.26 ± 0.05 V from that of the stack with no layer, for an unknown cause. So the zero of these shifts is unsure by about that much, and those from the blank were mostly more negative than the measured ones.", "threshold_shift_of_all_cells_V": {"mean": -0.575, "standard_error": 0.079, "cells": 125, "mean_from_the_stack_with_no_layer": -0.315}, "r2SCAN": {"vacuum_step_hafnia_less_silica_eV": -1.724, "slab_gap_eV": 2.188, "highest_filled_state_shares": {"Si": 0.07, "O": 0.93, "Hf": 0.0, "Nb": 0.0, "Li": 0.0}, "lowest_empty_state_shares": {"Si": 0.0, "O": 0.29, "Hf": 0.04, "Nb": 0.67, "Li": 0.0}, "threshold_shift_V": 0.329, "largest_force_left_eV_per_angstrom": 0.084, "dopants": {"Li": {"effective_coordination_number": 3.86, "oxygen_bond_angstrom": 2.034, "share_of_its_oxygens_on_Si": 0.69, "share_of_its_oxygens_on_Hf": 0.44}, "Nb": {"effective_coordination_number": 4.79, "oxygen_bond_angstrom": 1.919, "share_of_its_oxygens_on_Si": 0.47, "share_of_its_oxygens_on_Hf": 0.53}}, "Si_O_Si_bridges": 41, "oxygens_on_one_Si": 14, "O_O_bonds": 0}, "structure_from_the_learned_potentials": {"cell_angstrom": [10.5, 10.5, 28.0], "elements": "Si O O Si O O O O O O O O O O Si O O O O Si O Si O Si O O O Si O O Si O Si Si O O O O O Si O O Si Si Si Si Si O O O O O O Si Si O O O Si Si Si Si O O O O O O Si Si O O O O Hf O O Hf Hf O O Hf O O O O O Hf Hf O O Hf Hf O O Hf O O O O O Hf O O O Hf Hf Hf O O Hf O O O Hf O O O O O O O O Hf O Hf Hf Hf Hf O O O O O O O O Hf Hf Hf Hf O O O O O Nb O O Nb O O Nb O Li O O O Nb Li Li Li O O", "tags": "10011111001101001000000010101101100110010001010000011001001111001111100122122122222111111222112121112121222112121222112211221121211122121222111111111111111111111111", "positions_angstrom": [[5.556, 5.299, 9.658], [6.033, 1.217, 6.079], [3.886, 8.082, 8.395], [3.244, 3.657, 10.367], [0.472, 2.737, 11.19], [1.022, 5.61, 11.744], [10.243, 0.609, 9.559], [7.109, 4.983, 9.982], [4.447, 2.524, 7.806], [1.002, 2.716, 5.042], [4.782, 3.997, 10.188], [7.034, 2.176, 10.595], [8.086, 0.843, 7.765], [1.628, 7.445, 9.608], [3.244, 1.565, 8.335], [6.092, 9.52, 7.611], [2.408, 4.856, 9.665], [9.304, 9.105, 7.814], [6.905, 5.936, 5.808], [1.547, 9.244, 5.646], [5.449, 5.414, 8.058], [9.769, 4.477, 8.275], [0.288, 3.91, 7.175], [2.596, 6.413, 5.769], [7.984, 9.32, 12.925], [10.462, 9.365, 5.367], [8.196, 9.671, 10.139], [6.982, 0.121, 6.781], [2.903, 3.608, 11.946], [4.896, 6.572, 10.456], [2.14, 1.703, 5.657], [8.621, 4.082, 11.625], [8.453, 3.661, 13.162], [4.805, 9.402, 8.582], [7.857, 9.764, 5.713], [8.939, 3.354, 9.066], [6.536, 0.258, 14.542], [8.753, 5.523, 7.585], [1.642, 5.239, 5.171], [2.586, 0.874, 12.825], [5.622, 3.816, 5.906], [9.032, 7.354, 5.75], [8.516, 5.862, 6.021], [8.258, 8.65, 11.436], [4.952, 2.414, 6.255], [0.299, 1.104, 11.024], [9.152, 8.893, 6.178], [4.192, 6.049, 5.75], [2.104, 0.169, 5.105], [2.278, 7.878, 5.064], [9.487, 4.816, 5.16], [2.877, 2.198, 9.755], [1.802, 0.538, 11.422], [5.515, 5.344, 6.422], [2.284, 7.912, 8.146], [5.144, 9.272, 10.176], [2.138, 6.531, 7.324], [2.01, 1.713, 7.293], [8.942, 10.354, 8.855], [3.581, 8.665, 13.883], [1.268, 5.912, 10.121], [7.816, 3.462, 10.27], [3.814, 0.082, 8.173], [1.738, 9.137, 7.25], [10.388, 5.448, 9.431], [9.485, 7.654, 11.461], [6.906, 7.72, 11.36], [2.507, 7.454, 14.057], [5.331, 7.977, 11.158], [0.465, 4.179, 5.584], [3.65, 2.209, 5.308], [4.373, 1.365, 15.684], [7.275, 10.156, 22.891], [2.027, 3.145, 22.909], [7.532, 8.48, 18.772], [2.027, 10.149, 22.897], [4.47, 6.642, 22.958], [2.15, 8.238, 18.871], [5.899, 3.145, 21.417], [9.714, 3.149, 22.955], [7.274, 3.152, 22.885], [0.654, 10.15, 21.425], [9.716, 6.652, 22.949], [0.794, 6.657, 19.262], [0.952, 8.339, 17.251], [9.659, 0.233, 15.371], [0.998, 3.184, 19.347], [4.989, 2.812, 17.415], [7.465, 4.901, 18.81], [2.027, 6.652, 22.907], [4.47, 3.14, 22.953], [0.656, 3.151, 21.434], [2.043, 4.899, 18.788], [8.865, 10.451, 18.615], [10.04, 4.9, 21.139], [4.98, 10.166, 16.952], [2.063, 8.397, 20.945], [6.298, 10.127, 19.313], [6.415, 1.276, 17.218], [1.691, 1.973, 13.615], [7.311, 8.399, 20.94], [9.984, 6.698, 17.38], [10.038, 8.401, 21.133], [3.374, 6.476, 18.913], [2.066, 4.902, 20.952], [8.569, 8.4, 22.522], [3.319, 1.392, 22.53], [7.536, 1.439, 18.886], [1.032, 5.292, 17.097], [7.313, 4.907, 20.936], [2.06, 1.542, 18.715], [4.47, 10.142, 22.955], [8.642, 6.563, 18.966], [9.716, 10.15, 22.948], [8.566, 1.4, 22.519], [7.31, 1.4, 20.933], [1.192, 10.131, 19.215], [8.461, 3.202, 18.656], [10.038, 1.403, 21.135], [4.783, 1.393, 21.134], [3.796, 8.773, 17.868], [9.946, 3.422, 13.732], [4.788, 4.896, 21.142], [3.319, 8.392, 22.531], [3.934, 1.002, 18.158], [4.857, 6.956, 17.511], [8.566, 4.9, 22.522], [10.253, 10.038, 17.208], [5.901, 10.146, 21.423], [0.032, 6.751, 15.31], [3.409, 6.218, 16.314], [1.844, 4.617, 14.294], [2.063, 1.405, 20.945], [4.787, 8.394, 21.14], [9.799, 0.694, 12.23], [7.276, 6.651, 22.901], [7.529, 2.333, 13.525], [0.657, 6.65, 21.43], [5.905, 6.646, 21.428], [3.322, 4.893, 22.535], [8.581, 0.495, 13.738], [6.126, 6.788, 19.199], [4.485, 9.046, 15.178], [3.184, 3.427, 17.998], [5.828, 4.854, 17.428], [5.95, 3.042, 19.242], [5.495, 1.733, 14.251], [7.708, 4.886, 13.933], [8.902, 8.402, 17.189], [1.806, 6.135, 15.323], [1.018, 1.157, 17.09], [4.617, 8.293, 12.62], [1.141, 3.766, 12.669], [6.234, 8.549, 17.223], [8.703, 6.03, 10.808], [2.64, 9.942, 13.562], [8.326, 5.346, 16.767], [5.986, 6.655, 15.465], [6.854, 5.112, 15.603], [0.74, 1.722, 15.277], [6.318, 8.646, 14.3], [0.304, 7.268, 12.645], [5.734, 3.434, 15.343], [4.206, 1.383, 12.901]]}, "structure_after_r2SCAN": {"cell_angstrom": [10.5, 10.5, 28.0], "elements": "Si O O Si O O O O O O O O O O Si O O O O Si O Si O Si O O O Si O O Si O Si Si O O O O O Si O O Si Si Si Si Si O O O O O O Si Si O O O Si Si Si Si O O O O O O Si Si O O O O Hf O O Hf Hf O O Hf O O O O O Hf Hf O O Hf Hf O O Hf O O O O O Hf O O O Hf Hf Hf O O Hf O O O Hf O O O O O O O O Hf O Hf Hf Hf Hf O O O O O O O O Hf Hf Hf Hf O O O O O Nb O O Nb O O Nb O Li O O O Nb Li Li Li O O", "tags": "10011111001101001000000010101101100110010001010000011001001111001111100122122122222111111222112121112121222112121222112211221121211122121222111111111111111111111111", "positions_angstrom": [[5.616, 5.314, 9.648], [6.033, 1.217, 6.079], [3.886, 8.082, 8.395], [3.296, 3.726, 10.291], [0.6, 2.792, 11.005], [1.043, 5.646, 11.7], [10.302, 0.668, 9.397], [7.162, 4.999, 9.994], [4.447, 2.524, 7.806], [1.002, 2.716, 5.042], [4.849, 4.002, 10.141], [7.057, 2.263, 10.754], [8.086, 0.843, 7.765], [1.615, 7.483, 9.594], [3.244, 1.565, 8.335], [6.092, 9.52, 7.611], [2.457, 4.932, 9.608], [9.304, 9.105, 7.814], [6.905, 5.936, 5.808], [1.547, 9.244, 5.646], [5.449, 5.414, 8.058], [9.769, 4.477, 8.275], [0.288, 3.91, 7.175], [2.596, 6.413, 5.769], [8.101, 9.309, 12.844], [10.462, 9.365, 5.367], [8.267, 9.751, 10.123], [6.982, 0.121, 6.781], [2.998, 3.756, 11.874], [4.97, 6.587, 10.452], [2.14, 1.703, 5.657], [8.843, 4.098, 11.502], [8.606, 3.802, 13.058], [4.805, 9.402, 8.582], [7.857, 9.764, 5.713], [8.917, 3.33, 9.015], [6.462, 0.413, 14.074], [8.753, 5.523, 7.585], [1.642, 5.239, 5.171], [2.632, 0.898, 12.59], [5.622, 3.816, 5.906], [9.032, 7.354, 5.75], [8.516, 5.862, 6.021], [8.369, 8.666, 11.354], [4.952, 2.414, 6.255], [0.357, 1.169, 10.847], [9.152, 8.893, 6.178], [4.192, 6.049, 5.75], [2.104, 0.169, 5.105], [2.278, 7.878, 5.064], [9.487, 4.816, 5.16], [2.901, 2.255, 9.733], [1.81, 0.503, 11.225], [5.515, 5.344, 6.422], [2.284, 7.912, 8.146], [5.211, 9.295, 10.145], [2.138, 6.531, 7.324], [2.01, 1.713, 7.293], [8.98, 10.384, 8.807], [3.699, 8.746, 13.702], [1.282, 5.952, 10.09], [7.871, 3.485, 10.276], [3.814, 0.082, 8.173], [1.738, 9.137, 7.25], [10.41, 5.444, 9.411], [9.602, 7.683, 11.334], [7.042, 7.714, 11.208], [2.697, 7.474, 13.733], [5.466, 7.997, 11.091], [0.465, 4.179, 5.584], [3.65, 2.209, 5.308], [4.455, 1.62, 15.255], [7.325, 10.528, 22.354], [2.078, 3.516, 22.371], [7.648, 8.835, 18.256], [2.078, 10.521, 22.359], [4.521, 7.014, 22.42], [2.221, 8.59, 18.366], [5.95, 3.517, 20.88], [9.765, 3.52, 22.417], [7.325, 3.524, 22.347], [0.705, 10.522, 20.887], [9.767, 7.024, 22.411], [0.859, 7.019, 18.737], [1.061, 8.661, 16.718], [9.659, 0.55, 15.057], [1.079, 3.576, 18.833], [5.037, 3.152, 16.894], [7.531, 5.257, 18.285], [2.077, 7.024, 22.37], [4.521, 3.511, 22.415], [0.707, 3.523, 20.896], [2.16, 5.284, 18.266], [8.918, 10.766, 18.189], [10.09, 5.271, 20.602], [5.146, 10.52, 16.642], [2.114, 8.769, 20.407], [6.31, 10.494, 18.713], [6.548, 1.681, 16.692], [1.736, 1.998, 13.371], [7.362, 8.771, 20.402], [10.031, 7.027, 16.855], [10.088, 8.773, 20.596], [3.456, 6.872, 18.512], [2.117, 5.274, 20.414], [8.62, 8.772, 21.984], [3.369, 1.764, 21.992], [7.639, 1.832, 18.361], [0.983, 5.538, 16.665], [7.363, 5.279, 20.398], [2.139, 1.952, 18.198], [4.52, 10.514, 22.418], [8.717, 6.924, 18.466], [9.766, 10.522, 22.41], [8.616, 1.772, 21.981], [7.36, 1.772, 20.396], [1.231, 10.484, 18.688], [8.565, 3.574, 18.159], [10.089, 1.775, 20.597], [4.834, 1.765, 20.596], [3.947, 9.149, 17.57], [10.062, 3.524, 13.699], [4.839, 5.268, 20.605], [3.369, 8.764, 21.993], [4.032, 1.394, 17.718], [4.905, 7.35, 17.036], [8.617, 5.271, 21.984], [10.385, 10.372, 16.823], [5.951, 10.517, 20.885], [0.152, 6.94, 14.765], [3.412, 6.361, 16.067], [2.001, 4.568, 14.162], [2.113, 1.776, 20.408], [4.837, 8.765, 20.602], [9.807, 0.833, 12.022], [7.327, 7.023, 22.363], [7.638, 2.543, 13.468], [0.708, 7.022, 20.893], [5.956, 7.018, 20.89], [3.372, 5.265, 21.998], [8.548, 0.624, 13.476], [6.192, 7.139, 18.678], [4.487, 9.138, 15.055], [3.239, 3.765, 17.496], [5.873, 5.184, 16.952], [6.044, 3.395, 18.722], [5.53, 1.964, 13.788], [7.874, 5.144, 13.598], [9.024, 8.758, 16.7], [1.896, 6.206, 14.951], [1.08, 1.531, 16.618], [4.848, 8.395, 12.556], [1.215, 3.8, 12.514], [6.395, 8.86, 16.705], [8.771, 6.076, 10.71], [2.742, 9.991, 13.35], [8.321, 5.727, 16.286], [5.969, 6.953, 14.936], [6.82, 5.413, 15.136], [0.544, 2.112, 14.901], [6.392, 8.781, 14.072], [0.175, 7.289, 12.76], [5.687, 3.764, 14.85], [4.21, 1.459, 12.518]]}, "run_times": ["melt and quench of 2 cells with the learned potential PET-MAD, 64 runs (164 atoms): 2,127 to 5,883 s each on 4 vCPUs (AMD EPYC, Intel Xeon).", "r²SCAN relaxation, 125 runs (164 atoms): 100 to 627 s each on 16 vCPUs (AMD EPYC, Intel Xeon).", "HSE06 single point, 4 runs (164 atoms): 667 to 823 s each on 16 vCPUs (AMD EPYC, Intel Xeon)."]}